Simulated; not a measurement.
{"subject": "Diffusion of one Ta adatom on Ti(0001)", "series": ["Adatoms on Ti(0001), in which the adatom changes", "Ta adatoms on metals' close-packed faces, in which the substrate's metal changes"], "substrate": "The cell has Ti₆₄ and one adatom, in 11.60 × 11.60 Å at 60°, and is 22.2 Å high. It was cut from the hcp crystal (a = 2.901 Å in PBEsol, and r²SCAN+rVV10's c/a of 1.580), with close-packed rows along x, and its lowest 32 atoms are held. In PBEsol the slab's moments of over 0.3 μB are all parallel. The clean slab was relaxed in each semilocal method, also from one random shake, which found nothing lower by over 0.02 eV. No other reconstruction was tried, whatever the real face does.", "method": {"PBEsol": "Plane-wave PAW in the DFT code, with a cutoff of 420 eV (the middle of a smooth one), 3 × 3 k-points centred on Γ, Gaussian smearing of 0.15 eV extrapolated to zero, and a dipole correction. Spin is collinear, with a free moment. Each site and saddle is converged to 0.03 eV/Å on DFT's own forces, and each saddle's DFT curvature along its path is negative or nearly zero, unless a doubt says otherwise. Forces had an SCF tolerance of 1e-6 eV an atom, which is looser than the default. Each energy had the default, and the program's search for lower electronic states. In a magnetic slab that search keeps the order of the slab's moments.", "r²SCAN+rVV10": "Converged in the same way at its own lattice constant (+0.9%), with a cutoff of 450 eV. PBEsol's points didn't give its barriers, so it had a search of its own, from those paths.", "RPBE": "Converged in the same way at its own lattice constant (+2.3%), with a cutoff of 420 eV. Its points began at PBEsol's, and it had no search of its own for other sites or paths.", "search": "The learned potential PET-MAD-S v1.6.0 and then PET-OMAD-S v1.0.0, corrected to this case's 21 PBEsol points, proposed the structures. From 6 unlike places it found 1 site and traced 2 paths between sites, and 1 exchange with one surface atom, of which DFT followed the lowest if it came within about 0.6 eV of the hops. Every energy here is DFT's, but which sites a saddle joins, and the stability of each point in other directions, rest on that corrected potential. An exchange that DFT didn't follow can still end far below the adatom's lowest site.", "left_out": "The energies have no zero-point or thermal part, and no spin–orbit coupling. The cell is neutral, and the surface has no defects but those named."}, "known_errors": ["Against 87 measured barriers on flat faces, mostly of metals, r²SCAN+rVV10's median error is 26% (0.08 eV), more often too high than too low, which misses our mark of 20%. Between cases that share an adatom or a substrate and differ by over 0.1 eV, it has the right order in 169 of 186 pairs, with a mean error of 47% of the mean difference. The measurements have errors too, and those of different laboratories sometimes differ severalfold. On the 67 that all three have, the median errors are 25% in r²SCAN+rVV10, 26% in PBEsol and 19% in RPBE.", "Against 26 measured adsorption energies of metal atoms, nearly all on metals, r²SCAN+rVV10's median error is 26% (0.53 eV; always guessing the measured median gives 15%), and it binds too strongly in 21. That misses our mark of 10%.", "A harder search from other starts, begun on another potential, was made for 24 random cases of this sort. It changed none of 31 barriers by over 0.03 eV, and 2 more had a value in only one of the searches. Rearranged structures are only met by chance, and it met one over 0.1 eV below the usual search's lowest in 1 of those cases. In one its lowest site was 1.6 eV (20%) higher.", "In 15 random cases on flat metals, two more layers with a finer k-mesh and more vacuum changed barriers by a mean of 0.01 eV (2% of their mean size) and at most 0.03 eV, and adsorption energies by a mean of 0.04 eV (1% or less of their mean size) and at most 0.14 eV. In 1 case the larger cell gave no barrier. In one more the two cells' lowest sites were unlike structures, 2.8 eV apart.", "In 11 random cases on flat metals, a wider cell changed barriers by a mean of 0.01 eV (3% of their mean size) and at most 0.07 eV, and adsorption energies by a mean of 0.04 eV (1% of their mean size) and at most 0.11 eV. In one more the two cells' lowest sites were unlike structures, 1.1 eV apart."], "meanings": "An adsorption energy is from the clean slab and the free atom, and is negative where the atom binds. A barrier for hopping is the highest saddle on the lowest route that was found from the adatom's lowest site to a copy of it, less that site's energy. A structure counts as rearranged, and not as a site, if an atom of the slab has left its place, or if the adatom lies over 2 Å below where it would touch the slab from above (by covalent radii).", "doubts": ["Some of these results are doubtful; see the notes after them."], "energies_eV": {"barrier for hopping, in the easiest direction": {"PBEsol": 0.064, "r²SCAN+rVV10": 0.024, "RPBE": 0.052}, "adsorption energy": {"PBEsol": -6.865, "r²SCAN+rVV10": -6.001, "RPBE": -5.524}}, "agreement_between_methods": ["The barrier for hopping spans 0.040 eV among these 3 methods, or 86% of their mean size.", "The adsorption energy spans 1.341 eV among these 3 methods, or 22% of their mean size.", "They agree on the sign of each energy that more than one of them gives."], "rates_per_second": {"about": "At 25, 100, 250 and 400 °C, for crossing one copy of that saddle from the site that its barrier counts from, by transition-state theory with no tunnelling or recrossing. Every method takes PBEsol's prefactors, which treat the adatom alone, on a held slab, as a quantum harmonic oscillator. The prefactors haven't been checked against measurements, and an error of 0.1 eV in a barrier changes a rate 49-fold at 25 °C and 5.6-fold at 400 °C.", "hopping, in the easiest direction": {"prefactor": "1.3e12, 1.3e12, 1.3e12, 1.3e12 (from vibrations of 1.4, 1.8 and 4.1 THz at the site, and 1.9 and 4.3 THz across the saddle)", "note": "The barrier is under 3 kT from 25 °C in PBEsol, r²SCAN+rVV10 and RPBE. The motion is then no longer by separate hops, and the rate is only a scale.", "PBEsol": "1.1e11, 1.8e11, 3.1e11, 4.3e11", "r²SCAN+rVV10": "5.1e11, 6.1e11, 7.6e11, 8.5e11", "RPBE": "1.7e11, 2.6e11, 4.1e11, 5.3e11", "fastest_over_slowest": "4.7, 3.5, 2.4, 2"}}, "routes_in_PBEsol": {"barrier for hopping, in the easiest direction": "Routes of this height span the whole plane. On the corrected potential one of them has 2 moves, of 1.3 and 1.6 Å, and advances by (1.5, -2.5) Å."}, "sites_and_saddles_in_PBEsol": {"lowest site": {"place": "0.7 Å from an fcc hollow (above no atom of the second layer)", "nearest_neighbours_A": "1 Ti at 2.36, 1 Ti at 2.68, 1 Ti at 2.69", "height_over_the_clean_slab's_outermost_atom_A": 1.72, "most_displaced_atom_of_the_slab": "Ti, by 0.41 Å", "adatom's_Hirshfeld_moment_muB_along_the_top_layer's": 0.57, "change_in_the_work_function_eV": -0.29, "atoms_around_the_adatom_A": "Ta 0.00 0.00 0.00; Ti -0.92 0.52 -2.11; Ti 1.99 0.43 -1.75; Ti 0.62 -1.95 -1.74; Ti 0.59 2.74 -1.56; Ti -2.08 -1.90 -1.55; Ti -2.31 2.99 -1.62; Ti -3.75 0.49 -1.62"}, "saddle of the hop": {"energy_over_the_lowest_site_eV": 0.064, "place": "0.6 Å from the site atop an atom", "nearest_neighbours_A": "1 Ti at 2.32, 2 Ti at 2.76", "height_over_the_clean_slab's_outermost_atom_A": 1.69, "most_displaced_atom_of_the_slab": "Ti, by 0.52 Å", "adatom's_Hirshfeld_moment_muB_along_the_top_layer's": 0.58, "change_in_the_work_function_eV": -0.29, "adatom's_rough_share_of_the_motion_along_the_path": 0.59, "atoms_around_the_adatom_A": "Ta 0.00 0.00 0.00; Ti -0.63 -0.38 -2.20; Ti 0.90 2.03 -1.63; Ti 2.22 -0.26 -1.62; Ti -1.86 2.01 -1.51; Ti 0.82 -2.65 -1.51; Ti -3.41 -0.28 -1.61; Ti -1.94 -2.84 -1.62; Ti 1.03 0.58 -4.01"}}, "in_the_other_searches": {"r²SCAN+rVV10": {"lowest site": {"place": "0.3 Å from a bridge", "nearest_neighbours_A": "1 Ti at 2.44, 1 Ti at 2.60, 1 Ti at 2.91", "size_of_the_adatom's_moment_muB": 1.48}, "saddle of the easiest hop": {"place": "0.7 Å from the site atop an atom", "nearest_neighbours_A": "1 Ti at 2.34, 1 Ti at 2.81", "size_of_the_adatom's_moment_muB": 1.42}}}, "clean_surface": {"work_function_eV": {"PBEsol": 4.47, "r²SCAN+rVV10": 4.04, "RPBE": 4.0}, "top_layer's_d_band_centre_from_the_Fermi_level_eV": {"PBEsol": {"Ti": 1.05}}, "largest_Hirshfeld_moment_of_an_atom_muB": {"PBEsol": 0.77, "r²SCAN+rVV10": 1.68, "RPBE": 1.19}}, "free_atom": {"moment_muB": {"PBEsol": 3.0, "r²SCAN+rVV10": 3.0, "RPBE": 3.0}}, "notes_on_the_results": {"doubts": ["At the saddle of the hop the curvature along the estimated path is +0.21 eV/Å² in r²SCAN+rVV10, so it may be a shallow dip beside a slightly higher saddle.", "For the lowest site, saddle of the hop and clean slab, the program warned in PBEsol that it couldn't confirm the electronic state as the lowest."]}, "run_times": ["r²SCAN+rVV10 relaxation of a bulk metal in the DFT code (2 atoms): 12 s on 8 vCPUs (AMD EPYC).", "r²SCAN+rVV10 relaxation of a clean slab (64 atoms): 1,138 s on 16 vCPUs (AMD EPYC).", "PBEsol relaxation of a bulk metal in the DFT code (2 atoms): 9 s on 8 vCPUs (AMD EPYC).", "PBEsol relaxation of a clean slab, 2 runs (64 atoms): 132 to 874 s each on 16 vCPUs (AMD EPYC).", "search for sites and paths on the learned potential PET-MAD-S v1.6.0 (65 atoms): 454 s on 8 vCPUs (AMD EPYC).", "PBEsol single points that steer the search in the DFT code, 8 runs (65 atoms): 422 to 1,829 s each on 16 vCPUs (AMD EPYC 9755, Intel Xeon, Intel Xeon 6975P-C).", "search for sites and paths on the learned potential PET-OMAD-S v1.0.0, corrected to the DFT points so far, 5 runs (65 atoms): 165 to 483 s each on 8 vCPUs (AMD EPYC, Intel Xeon).", "PBEsol points that settle a minimum, and its search for lower states, in the DFT code (65 atoms): 1,806 s on 16 vCPUs (Intel Xeon 6975P-C).", "PBEsol points that settle a saddle, and its search for lower states, in the DFT code, 2 runs (65 atoms): 2,455 to 2,622 s each on 16 vCPUs (AMD EPYC 9755, Intel Xeon 6975P-C).", "PBEsol single point of a clean slab, with the search for lower states, in the DFT code (64 atoms): 888 s on 16 vCPUs (AMD EPYC).", "PBEsol states of a free atom in the DFT code (1 atoms): 16 s on 8 vCPUs (AMD EPYC).", "PBEsol single points for the adatom's vibrations in the DFT code, 2 runs (65 atoms): 547 to 1,650 s each on 16 vCPUs (AMD EPYC, Intel Xeon).", "r²SCAN+rVV10 single point of a clean slab, with the search for lower states, in the DFT code (64 atoms): 332 s on 16 vCPUs (AMD EPYC).", "r²SCAN+rVV10 states of a free atom in the DFT code (1 atoms): 49 s on 8 vCPUs (AMD EPYC).", "r²SCAN+rVV10 points that settle a minimum, and its search for lower states, in the DFT code (65 atoms): 2,724 s on 16 vCPUs (Intel Xeon).", "r²SCAN+rVV10 points that settle a saddle, and its search for lower states, in the DFT code, 4 runs (65 atoms): 1,718 to 4,693 s each on 16 vCPUs (AMD EPYC, Intel Xeon).", "r²SCAN+rVV10 single points that steer the search in the DFT code (65 atoms): 380 s on 16 vCPUs (Intel Xeon).", "RPBE relaxation of a bulk metal in the DFT code (2 atoms): 9 s on 8 vCPUs (AMD EPYC).", "RPBE relaxation of a clean slab, 2 runs (64 atoms): 93 to 278 s each on 16 vCPUs (AMD EPYC).", "RPBE single point of a clean slab, with the search for lower states, in the DFT code (64 atoms): 273 s on 16 vCPUs (AMD EPYC).", "RPBE states of a free atom in the DFT code (1 atoms): 17 s on 8 vCPUs (AMD EPYC).", "RPBE points that settle a minimum, and its search for lower states, in the DFT code (65 atoms): 1,600 s on 16 vCPUs (Intel Xeon).", "RPBE points that settle a saddle, and its search for lower states, in the DFT code, 2 runs (65 atoms): 715 to 1,712 s each on 16 vCPUs (AMD EPYC)."]}